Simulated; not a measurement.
{"formula": "Sc3Hf2Zr3", "space_group": "Immm", "property": "optical response and colour of a metal", "method": {"name": "r²SCAN", "program": "dft", "known_error": "In our tests on 21 metals, its reflectance near 633 nm missed the measured one by 4 percentage points in the median, but by 19 to 28 in copper, TiN and AuAl₂, and in an earlier test by 38 in VN."}, "notes": ["The spectrum is that of independent particles, without local fields or spin–orbit coupling. The free electrons' damping isn't calculated, but taken as 0.1 eV. The transitions between bands are smeared by 0.1 eV, and their lifetimes, which would smooth peaks and dips, are left out.", "A reflectance is a flat surface's at normal incidence, and the colour is that of its mirror reflection in daylight. They and ε are means over polarisations. The film is free-standing and has that mean ε, and the sunlight is AM1.5G. The sphere is far smaller than the wavelength, and a value for a range is a mean over photon energy.", "The lowest plasmon is taken as the first energy at which ε₁ rises through zero with an ε₂ under 2, or under 5 if that zero is sharp. The strongest peak of energy loss can lie far higher. Over 8 eV ε₁ often grazes zero, so the plasmon can be many eV wide, and another zero could have counted. Its energy hasn't been tested against measurement."], "values": {"unscreened_plasma_energy_of_free_electrons_eV": 3.49, "least_unscreened_plasma_energy_over_polarisations_eV": 3.04, "polarisation_of_plasmon_and_onset": "along c", "lowest_plasmon_eV": 15.5, "interband_onset_eV": null, "reflectance_percent": {"450 nm": 47, "550 nm": 52, "633 nm": 60, "650 nm": 61}, "permittivity_at_633_nm": {"ε1": -6.9, "ε2": 15}, "interband_ε2": {"0.5 eV": 79, "0.75 eV": 54, "1 eV": 43, "1.25 eV": 34, "1.5 eV": 26, "2 eV": 14, "3 eV": 13, "5 eV": 6.0}, "plasmonic_quality_−ε1/ε2_at_633_nm": 0.46, "colour_CIELAB": {"L*": 78, "a*": 5, "b*": 6, "C*": 8}, "sunlight_absorbed_by_an_opaque_piece_percent": 38, "daylight_through_a_10_nm_film_percent": 32, "width_of_hyperbolic_range_eV": 0.0, "absorption_of_a_small_sphere_in_water_um2_per_um3": {"400 to 700 nm": 19, "700 to 1350 nm": 4.7}, "mean_interband_ε2_from_800_to_2500_nm": 44}, "structure": {"cell": {"a": 4.513, "b": 4.551, "c": 18.173}, "sites": [["Sc", "2a", 0, 0, 0], ["Sc", "4j", 0.5, 0, 0.1266], ["Hf", "4i", 0, 0, 0.2495], ["Zr", "2c", 0.5, 0.5, 0], ["Zr", "4j", 0.5, 0, 0.3711]], "relaxed_in": "r²SCAN", "starting_structure": "a calculated one from the Alexandria database"}, "ground_state": {"method": "r²SCAN", "program": "dft", "energy_above_hull_meV_per_atom": 89, "magnetic_order": "none"}, "notes_on_the_results": {"notes": ["The free electrons' plasma energy is 3.49 eV (3.3 along a, 3.0 along b and 4.0 along c). The plasmon is given for light polarised along c, where the crystal conducts best. That polarisation's ε₁ first rises through zero at 3.91 eV, but with an ε₂ of 11 that is too damped to count as a plasmon. The lowest zero that is sharp, or has little loss, is the plasmon at 15.50 eV.", "For light polarised along c, the ε₂ of the transitions between bands is already over 1 at 0.3 eV, the lowest energy that is looked at, so no onset is given. A clear window, in which it stays under 1 just above the plasmon, is looked for only where the plasmon lies under 5 eV.", "The absorption of a small sphere of it in water has no strong, clear peak between 0.5 and 5 eV, but rises to 89 μm² per μm³ by 5 eV. The sphere's plasmon needs ε₁ near −3.5 and a small ε₂.", "From 2.63 eV to 2.88 eV, ε₁ is negative for one polarisation and positive for another, and that is the widest of several such stretches. But to count as hyperbolic it has to be larger in size than ε₂ in both, and no such range is 0.05 eV wide. Within that stretch it comes nearest at 2.77 eV, where ε is 0.68 + 13i along a, −0.85 + 15i along b and −0.31 + 12i along c."]}, "run_times": {"this_property": ["r²SCAN single point with independent-particle optics (8 atoms, 320 k-points, 160-point k-mesh for the optics, 156 bands, k·p interpolation between the k-points): 96 s on 4 vCPUs (Intel Xeon)."]}}